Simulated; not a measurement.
{"formula": "CsLiZrSe3", "space_group": "P2_1/m", "property": "electric field gradients and quadrupole couplings", "method": {"name": "r²SCAN+rVV10", "program": "dft", "known_error": "In our tests on 74 crystals, 83 quadrupole couplings of various elements lay typically 10% from the measured ones, and within 25% four times in five, though small ones can be far off."}, "notes": ["The gradients are for atoms at rest. Vzz is the tensor's principal value of largest size. A coupling is the size of eQVzz/h, for the isotope's tabulated quadrupole moment Q (Stone, IAEA, INDC(NDS)-0833, 2021). A site's number counts its element's sites in the structure's order.", "The remaining notes are on the crystal's structure and ground state.", "The gap in r²SCAN+rVV10 is typically 20 to 30% too narrow, by our tests."], "caution": "Some of these results are doubtful; see the notes after them.", "structure": {"cell": {"a": 9.259, "b": 4.002, "c": 9.957, "beta": 112.36}, "sites": [["Cs", "2e", 0.2284, 0.25, 0.265], ["Li", "2e", 0.0753, 0.25, 0.6034], ["Zr", "2e", 0.6806, 0.25, 0.1532], ["Se", "2e", 0.1333, 0.25, 0.871], ["Se", "2e", 0.5255, 0.25, 0.8549], ["Se", "2e", 0.7848, 0.25, 0.4356]], "relaxed_in": "r²SCAN+rVV10", "starting_structure": "a calculated one from the Alexandria database"}, "values": {"sites": {"Cs": {"Vzz_1e21_V_per_m2": -7.2, "asymmetry": 0.85, "isotope": "133Cs", "quadrupole_coupling_size_MHz": 0.597, "highest_NQR_line_MHz": 0.118}, "Li": {"Vzz_1e21_V_per_m2": 0.02, "asymmetry": 0.71, "Vzz_axis": "at 83° to its shortest bond (to Se)", "isotope": "7Li", "quadrupole_coupling_size_MHz": 0.019, "highest_NQR_line_MHz": 0.011}, "Zr": {"Vzz_1e21_V_per_m2": -3.87, "asymmetry": 0.3, "isotope": "91Zr", "quadrupole_coupling_size_MHz": 16.5, "highest_NQR_line_MHz": 4.85}, "Se1": {"Vzz_1e21_V_per_m2": 3.27, "asymmetry": 0.69}, "Se2": {"Vzz_1e21_V_per_m2": 3.46, "asymmetry": 0.82}, "Se3": {"Vzz_1e21_V_per_m2": 3.27, "asymmetry": 0.62}}}, "ground_state": {"method": "r²SCAN+rVV10", "program": "dft", "energy_above_hull_meV_per_atom": 7, "magnetic_order": "none"}, "notes_on_the_results": {"notes": ["Where the asymmetry is near 1, Vzz's sign and axis say little.", "The remaining notes are on the crystal's structure and ground state.", "The crystal lies 7 meV per atom above another structure of this formula, one from OQMD in space group Cmcm."]}, "run_times": {"this_property": ["r²SCAN+rVV10 single point with electric field gradients (12 atoms, 120 k-points): 9 s on 16 vCPUs (AMD EPYC)."]}}